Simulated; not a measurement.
{"formula": "KMo2O2(PO4)(P2O7)", "space_group": "C2/c", "property": "orbital make-up of the electronic states", "method": {"name": "r²SCAN+U (U = 2.7 eV on Mo), with Löwdin's projections of the states", "program": "our DFT code", "known_error": "In our tests on eleven compounds of Cr to Ni, VASP's U, which acts on other orbitals than our DFT code's, gave the d states 1 to 9 points more of the valence edge, in one made the lowest empty state another band's, and moved the d states' centre up by up to 0.4 eV and the anion's p down by up to 0.6 in the five where those were compared, while another choice of orbitals often changes a share by 10 to 60% of itself."}, "notes": ["Our DFT code projects the states on free atoms' orbitals, made orthogonal by Löwdin's method, and our own script averages over energy, so counts and shares are approximate.", "A shell's centre is the mean energy of the middle 80% of its filled states, over all its element's atoms, and its marks are the means around their 10% and 90% points. Its count includes its share of the bonds, so a formally empty shell has one too.", "What a shell has below the lowest energy that is counted, as in the 2s bands of N, O and F, is left out, so its count can be short.", "Energies are from the valence-band top, and states are counted down to −12 eV, or −17 for K 3p. A shell may have gaps between its marks, so its centre is a mean and needn't be a level. Weight in a distant band can pull a mark far out, and the centre too.", "The U lowers the filled states of the shell that it acts on and raises the empty ones, so these figures depend on its size.", "The shares of the highest filled and the lowest empty state are means over any states that are degenerate with them. Those within 0.3 eV can differ, since a flatter band nearby can outweigh that state.", "The rest of the states lies in shells that aren't named, such as most elements' outer s, or in no orbital, as between the atoms. Most metals' empty p shells aren't projected on, so their neighbours' counts and shares take in part of that weight.", "The remaining notes are on the crystal's structure and ground state.", "The gap in r²SCAN+U may be too narrow, but a U on Mo or W can also open a gap in a crystal that is really a metal.", "r²SCAN+U can choose the wrong magnetic order, or give one to a crystal that really has none.", "A U can give moments to a compound with one d electron that really has none, as it does the metal SrVO₃, and VO₂, whose ions really pair."], "caution": "The crystal's structure or ground state is in some doubt; see the notes after the results.", "structure": {"cell": {"a": 10.799, "b": 14.078, "c": 8.886, "beta": 126.53}, "sites": [["K", "4c", 0.25, 0.25, 0], ["Mo", "8f", 0.2453, 0.0804, 0.671], ["P", "4e", 0, 0.9892, 0.25], ["P", "8f", 0.0572, 0.2955, 0.4391], ["O", "4e", 0, 0.2393, 0.25], ["O", "8f", 0.0522, 0.0515, 0.4188], ["O", "8f", 0.0872, 0.3429, 0.0986], ["O", "8f", 0.1255, 0.2258, 0.5965], ["O", "8f", 0.1337, 0.0746, 0.7926], ["O", "8f", 0.1713, 0.3701, 0.4655], ["O", "8f", 0.1748, 0.4732, 0.7698]], "relaxed_in": "r²SCAN+U (U = 2.7 eV on Mo)", "starting_structure": "a measured one from the Crystallography Open Database"}, "values": {"filled_shells": {"K 3p": {"electrons_per_atom": 6.0, "centre_eV": -12.23, "lower_mark_eV": -12.3, "upper_mark_eV": -12.2}, "Mo 4d": {"electrons_per_atom": 3.5, "centre_eV": -4.5, "lower_mark_eV": -7.5, "upper_mark_eV": -0.8}, "P 3p": {"electrons_per_atom": 1.1, "centre_eV": -6.32, "lower_mark_eV": -8.7, "upper_mark_eV": -3.2}, "O 2p": {"electrons_per_atom": 4.9, "centre_eV": -3.93, "lower_mark_eV": -7.5, "upper_mark_eV": -1.7}}, "shares_within_0.3_eV_of_the_valence_band_top_percent": {"O 2p": 51, "Mo 4d": 45, "P 3p": 1, "the rest": 4}, "shares_within_0.3_eV_of_the_conduction_band_bottom_percent": {"Mo 4d": 59, "O 2p": 34, "P 3p": 2, "the rest": 6}, "shares_of_the_highest_filled_state_percent": {"O 2p": 53, "Mo 4d": 43, "P 3p": 1, "the rest": 3}, "shares_of_the_lowest_empty_state_percent": {"Mo 4d": 58, "O 2p": 32, "P 3p": 2, "the rest": 8}, "other_spins_edge_below_the_valence_band_top_eV": 1.23, "other_spins_edge_above_the_conduction_band_bottom_eV": 0.44, "top_and_bottom_have_opposite_spins": false}, "ground_state": {"method": "r²SCAN+U", "program": "our DFT code", "energy_above_hull_meV_per_atom": 0, "magnetic_order": "ferromagnetic", "kind_of_order_is_decided_in_this_method": false}, "notes_on_the_results": {"notes": ["The highest energy at which K 3p holds most of the states is −12.18 eV, and the next band begins 1.45 eV above that.", "The remaining notes are on the crystal's structure and ground state.", "The magnetic order is undecided, since the lowest states are too close to rank with confidence.", "The gap depends on the order: in r²SCAN+U and on the same k-points, another state, with opposed spins and no net moment, has a gap that is 0.13 eV wider.", "The electrons with a U may settle in several states, and this is the lowest that a search found in this cell."]}, "run_times": {"this_property": ["Our DFT code, r²SCAN+U single point with density of states (38 atoms, 4×4×4 k-mesh, 8×8×8 k-mesh for the density of states, spin-polarised): 4.2 min on 16 vCPUs (AMD EPYC)."]}}